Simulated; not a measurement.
{"formula": "NdAu2In", "space_group": "Fm-3m", "property": "relaxed structure and formation energy", "method": {"name": "r²SCAN", "program": "our DFT code", "known_error": "On compounds of trivalent lanthanides with 4f in the core in our tests, it missed measured volumes by 1.5% and five formation enthalpies by 0.1 eV per atom on average. Its competing phases and elements may have used one too. Put on one zero, their energies agreed within 0.13 meV per atom in nine of ten, but about one magnetic run in fifty ended in another state."}, "notes": ["A learned potential took the relaxation's first steps, and DFT finished it. No distortion of lower symmetry was looked for, except any that an order of spins or orbitals brings, so the crystal may be unstable against one.", "The values with spin–orbit coupling rest on a further run, with no atom moved. All the others leave it out. The coupling's change in the states at the Fermi level is from a coarse mesh of k-points, which in our tests left it up to 0.06 per eV per atom off.", "The hull is built from a list of measured and predicted phases of these elements, in the same method. Most of those were relaxed by a learned potential and then loosely by DFT, which in a few left the potential's cell as it was.", "The states at the Fermi level are averaged over about 0.1 eV.", "The formation energy is relative to double hcp Nd, fcc Au and tetragonal In.", "Our list of phases has no other structure of this formula, so none was compared.", "Nd is calculated as trivalent, with its 4f electrons held in the core, so their moment and levels are left out. Its PAW file is pslibrary's, regenerated with an added f projector that was set by agreement with VASP.", "Holding 4f in the core leaves false steps in formation energy from one lanthanide to the next. The energy above the hull mostly cancels these steps. A frozen 4f shell overstates the lanthanides' contraction. In our r²SCAN tests against measured cells, insulators' volumes were typically 2% too large with Pr or Nd and 1 to 2% too small with Dy to Tm, against 0.5% too large with Y, La or Lu.", "Its values with spin–orbit coupling are our DFT code's without it, plus the changes that VASP finds in r²SCAN, since our DFT code can't add it with our PAW files that hold 4f electrons in the core."], "values": {"formation_energy_eV_per_atom": -0.762, "energy_above_hull_meV_per_atom": 2, "band_gap_eV": 0.0, "states_at_fermi_level_per_eV_per_atom": 0.37, "unenhanced_sommerfeld_coefficient_mJ_per_K2_per_mol_of_atoms": 0.87, "density_g_per_cm3": 12.17, "volume_Å3_per_atom": 22.27, "magnetic_order_without_4f_moments": "none", "formation_energy_with_spin_orbit_eV_per_atom": -0.757, "band_gap_with_spin_orbit_eV": 0.0, "states_at_fermi_level_with_spin_orbit_per_eV_per_atom": 0.38, "dimensions_of_bonding": 3, "is_polar": false, "nearest_neighbours_Å": {"Au–In": 3.07, "Nd–Au": 3.07}, "neighbours": {"Nd": "8 Au at 3.07 Å and 6 In at 3.54 Å", "Au": "4 Nd at 3.07 Å, 4 In at 3.07 Å and 6 Au at 3.54 Å", "In": "8 Au at 3.07 Å and 6 Nd at 3.54 Å"}, "lowest_mixture_of_other_formulas": [{"formula": "Nd4Au10In3", "space_group": "Cmce", "share_of_atoms": 0.671, "formation_energy_eV_per_atom": -0.759, "structure_is_by_analogy": true}, {"formula": "NdAuIn", "space_group": "P-62m", "share_of_atoms": 0.197, "formation_energy_eV_per_atom": -0.853, "structure_is_from": "the Materials Project"}, {"formula": "Nd2Au3In5", "space_group": "Cmc2_1", "share_of_atoms": 0.132, "formation_energy_eV_per_atom": -0.65, "structure_is_from": "Alexandria"}], "energy_above_that_mixture_meV_per_atom": 2}, "measured": ["Measured at an unlisted temperature: a = 7.030 Å (Besnus et al., Journal of the Less Common Metals, 1986; COD 1510425). The relaxed volume is 2.5% larger.", "Measured: volume 21.71 Å³/atom (diffraction)."], "structure": {"cell": {"a": 7.089}, "sites": [["Nd", "4a", 0, 0, 0], ["Au", "8c", 0.25, 0.25, 0.25], ["In", "4b", 0.5, 0.5, 0.5]], "relaxed_in": "r²SCAN", "before_relaxation": {"source": "a measured one from the Crystallography Open Database", "space_group": "Fm-3m", "cell": {"a": 7.03}, "sites": [["Nd", "4a", 0, 0, 0], ["Au", "8c", 0.25, 0.25, 0.25], ["In", "4b", 0.5, 0.5, 0.5]]}}, "notes_on_the_results": {"notes": ["The relaxed crystal is itself among the listed phases, one from the Materials Project, and the Materials Project or the COD lists a sample in its space group.", "No lower state came from starting with parallel or opposed spins."]}, "run_times": {"relaxation_and_ground_state": ["Our DFT code, r²SCAN single point, 9 runs: from 5 s (4 atoms, 7×7×7 k-mesh, light settings) to 12 s (8 atoms, 256 k-points, spin-polarised, light settings) on 4 vCPUs (AMD EPYC), summing to 62 s.", "Our DFT code, r²SCAN relaxation, 2 runs (4 atoms, 4 steps): 10 s (432 k-points) and 12 s (13×13×13 k-mesh) on 4 vCPUs (AMD EPYC).", "Our DFT code, r²SCAN single point with band energies (4 atoms, 8×8×8 k-mesh, bands at 96 k-points): 7 s on 4 vCPUs (AMD EPYC)."]}}